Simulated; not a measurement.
{"formula": "Pd6ZnIn3", "space_group": "P2_1/m", "property": "Bader charges", "method": {"name": "r²SCAN, with Bader's analysis of the density", "program": "our DFT code", "known_error": "In our tests on over 100 crystals, our DFT code's and VASP's mean charges of an element differed by 0.01 e in the median, and by about 0.3 e at most, in perchlorates, where our DFT code's match a calculation with all the electrons."}, "notes": ["Sites are numbered by element in the order of the structure's list, and are given only where an element's atoms differ by 0.05 e or more.", "A Bader charge is not an oxidation state: in a salt it's usually smaller, and in an alloy it also counts how the atoms share the space.", "Our own script averages the atoms' charges, and gives any maximum of the density on a bond between two like atoms of a non-metal or metalloid to those atoms.", "Electrons between the atoms, as in an electride, count as an atom's unless the density has a maximum there."], "values": {"mean_charges_e": {"Pd": -0.43, "Zn": 0.45, "In": 0.71}, "charges_of_unlike_sites_e": {"Pd1": -0.5, "Pd2": -0.45, "Pd3": -0.3, "Pd4": -0.41, "Pd5": -0.44, "Pd6": -0.47, "In1": 0.66, "In2": 0.75, "In3": 0.7}, "mean_basin_volumes_Å3": {"Pd": 17.3, "Zn": 11.9, "In": 15.4}}, "structure": {"cell": {"a": 7.561, "b": 4.634, "c": 9.953, "beta": 111.62}, "sites": [["Pd", "2e", 0.0354, 0.25, 0.422], ["Pd", "2e", 0.257, 0.25, 0.0099], ["Pd", "2e", 0.3438, 0.25, 0.321], ["Pd", "2e", 0.4359, 0.25, 0.6354], ["Pd", "2e", 0.643, 0.25, 0.1965], ["Pd", "2e", 0.8317, 0.25, 0.8221], ["Zn", "2e", 0.5466, 0.25, 0.9144], ["In", "2e", 0.1381, 0.25, 0.7167], ["In", "2e", 0.7137, 0.25, 0.5126], ["In", "2e", 0.9646, 0.25, 0.1175]], "relaxed_in": "r²SCAN", "starting_structure": "a calculated one from the Alexandria database"}, "ground_state": {"method": "r²SCAN", "program": "our DFT code", "energy_above_hull_meV_per_atom": 46, "magnetic_order": "none"}, "run_times": {"this_property": ["Our DFT code, r²SCAN single point with Bader charges (20 atoms, 288 k-points): 20 s on 16 vCPUs (AMD EPYC)."]}}